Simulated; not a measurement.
{"formula": "HgIn2Te4", "space_group": "I-42m", "property": "the band gap in LAK, TASK, mTASK or HLE17, semilocal stand-ins for a hybrid", "method": {"name": "a meta-GGA made for gaps, starting from the crystal as relaxed in r²SCAN+rVV10", "program": "VASP 6.6.1", "settings": {"functional": "TASK"}, "run_in": "TASK", "in_general": "Each meta-GGA is self-consistent on the ground state's structure and magnetic order, without spin–orbit coupling. In our tests against measured gaps, mean errors for s–p semiconductors and wide-gap insulators were: TASK +0.1 and −0.5 eV, mTASK +0.4 and +0.5, LAK −0.2 and −2.4, HLE17 −0.3 and −1.7, and r²SCAN −0.6 and −2.5. All were low for oxides with empty d shells, and TASK averaged −0.7 in oxides and fluorides. VASP gives the levels, and our own scripts find the band edges. Any check in GPAW calls Libxc through a wrapper of our own for LAK and HLE17, and makes some of its PAW files afresh.", "caveats": ["Two orderings of Hg and In have been reported. This is the one in I-42m, and the one in I-4 is calculated apart."]}, "structure": {"cell": {"a": 6.217, "c": 12.663}, "sites": [["Hg", "2a", 0, 0, 0], ["In", "4d", 0, 0.5, 0.25], ["Te", "8i", 0.2794, 0.2794, 0.1131]], "relaxed_in": "r²SCAN+rVV10", "starting_structure": "a guess, made by ordering Hg and In as in a defect stannite, in the cell of an entry of the Crystallography Open Database"}, "values": {"band_gap_in_TASK_in_eV": 1.41, "excess_of_the_least_direct_gap_over_the_band_gap_in_TASK_in_eV": 0}, "notes_on_the_results": {"notes": ["Band gap in TASK, by VASP, on the structure that r²SCAN+rVV10 gave: 1.41 eV, direct, at Γ.", "Band gap in r²SCAN+rVV10 itself, by our DFT code in the ground state: 0.86 eV, direct, at Γ."]}, "run_times": {"this_calculation": ["VASP, TASK ground state and band-edge search (7 atoms, 75 k-points): 5.2 min on 16 vCPUs (AMD EPYC)."]}}